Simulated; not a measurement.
{"kind": "the pinning of a ferroelectric domain wall by a point defect", "material": "GaN", "phase": "wurtzite (P6₃mc), whose non-polar parent has flat hexagonal layers. That phase is assumed, and needn't be the stable one, nor switch in practice", "condition": "on its own relaxed lattice", "wall": "180° wall on (10-10), the zigzag inversion boundary IDB*", "defect": "Mg in place of Ga, with a charge of −1", "site": "at (0.333, 0.667, 0) of the non-polar parent's cell", "method": "Plane-wave PAW DFT at 0 K, with no applied field and no zero-point energy, in our DFT code, whose builds are named with the runs below. The main method is r²SCAN+rVV10, on whose forces the structures were relaxed. The periodic cell has 216 sites and two walls, and is 25 Å long. Its vectors are held at the clean cell's, midway through a step. The defect repeats every 9.5 Å along the wall, one to 99 Å², and every energy is for that area. A uniform background balances its charge, with no correction. Its images make a charged sheet, whose field can attract a wall that is more polarisable than a domain. One wall was put at 4 places, 2.8 Å apart. At each, the defect began on its own site, wherever the switching had carried that, and its diffusion wasn't searched. Deep in a domain the defect lies 7.3 Å or more from either wall. Each time DFT relaxed it, the learned potential PET-MAD then relaxed 11 shaken copies, and DFT tried the lowest other forms that it found, and those from the wall's other places, if any. A wall's stated distance leaves out any slide or lean of under a fifth of a step. At its lowest place, the host's moves and any empty site count from a clean cell whose wall lies only about there, which can shift them by 0.1 Å or more. A climbing elastic band joins each place to the next. It began on the clean wall's path, and on another too where PET-MAD found a lower one from other orders of the moving rows. The wall was held flat, so that all the rows of atoms in one plane reverse together, and PET-MAD proposed the band's steps. A wall that moves row by row meets lower barriers. The values in r²SCAN, PBEsol, LDA and HSE06 are single points on the main method's structures, stretched to each one's own lattice, which tend to agree better than separate relaxations would. Our DFT code's energies are on a shifted 2×2×1 k-mesh, at a cutoff of 540 eV (510 in HSE06). Its search for lower electronic states was on for each of those points, which were closed shells, without spin.", "numerical_checks": "For 55 cases in AlN, GaN and ZnO, a cell of 1.5 or 2 times the area, with longer columns, changed 54 bindings by 0.012 eV on average (7% of their mean size, and 0.15 eV at most, though some under 0.04 eV rose by half or more), and one by 0.22 eV, or 46% (GaN's N vacancy with a charge of +3, which took another form in the wider cell). But the barrier through the defect, less the clean wall's, fell in 46 of the 47 that have one, on average by about 100% of its mean size, and in nine enough to change its sign. For three defects in PbTiO₃, at 2.25 times the area, those two changes were 27% and 87%. For six at HfO₂'s Pbca wall, at twice the area, they were 7% and 104%, and for a charged vacancy the second changed sign. At another of HfO₂'s (010) walls three bindings fell by 8 to 38%, most for a charged vacancy that had held the wall partway through a step. So barriers, and such bindings, hold only for the cell that is named. Other walls of fluorites, and the niobates, hadn't been compared so. In 16 cases VASP's bindings on the same structures differed by 4% on average. Three times as many shaken copies changed none of 15 defects in AlN, HfO₂ and PbTiO₃ by over 1 meV, but shakes can miss a lower form altogether. Only fluorites can have had such starts, and the method says if they did. ", "series": ["The 180° wall on (10-10), the zigzag inversion boundary IDB*, in GaN, on its own relaxed lattice, with a defect at (0.333, 0.667, 0) of the non-polar parent's cell, in a supercell of 216 sites, changing the defect", "The 180° wall on (10-10), the zigzag inversion boundary IDB*, in GaN, with Mg in place of Ga, with a charge of −1, at (0.333, 0.667, 0) of the non-polar parent's cell, changing the cell's width"], "lab_check": "No measured barrier or binding energy was found, nor any directly measured wall energy, so those are unchecked. The main method met five of six marks on walls' structure and gap, which were set beforehand. At GaN's (10-10) wall one domain's Ga layers lie 7.5 pm along c from the other's N layers, against a measured 8 ± 1 (7% less), and the wall expands by 4.7 pm, against 0 ± 4, which is the miss (1.7% of the planes' spacing; Labat et al., doi:10.1021/acsnano.5b03857). That plane is lower than (11-20), as is seen. The gap there is unchanged within 0.4%, where luminescence suggests a fall of 0.55% (arXiv:1607.04036). That met its mark only barely, so small changes of a gap shouldn't be trusted. In GaN with 31% Sc, the steps between facing columns are 2% larger for the metals, and 15% smaller for N, than those imaged in a film that its authors modelled at that share (arXiv:2312.08645).", "frame": "The wall lies in the xy plane, with the domain A above it and B below, and a step moves it upwards, so that B grows. From the non-polar parent, A's cations are shifted against its anions towards +x, and B's towards −x, and at a 90° wall both towards +z as well. A row is a line of atoms along x.", "meanings": "The binding energy is how far the lowest of the wall's places lies below the defect deep in the domain that it prefers. It's about zero or negative for a defect that repels the wall. The highest climb is the largest rise from any place to a later one as the wall passes, where steps beyond those calculated are taken to have the clean barrier.", "binding_energy_eV": {"r²SCAN+rVV10": 0.101, "r²SCAN": 0.095, "PBEsol": 0.091, "LDA": 0.104, "HSE06": 0.095}, "energy_deep_in_B_less_that_deep_in_A_eV": {"r²SCAN+rVV10": 0.0, "r²SCAN": 0.0, "PBEsol": 0.0, "LDA": 0.0, "HSE06": 0.0}, "clean_wall's_barrier_eV": {"r²SCAN+rVV10": 3.439, "r²SCAN": 3.418, "PBEsol": 3.305, "LDA": 3.459, "HSE06": 3.425}, "barrier_of_the_step_through_the_defect_upwards_and_downwards_eV": {"r²SCAN+rVV10": [3.57, 3.376], "r²SCAN": [3.555, 3.366], "PBEsol": [3.431, 3.247], "LDA": [3.576, 3.374], "HSE06": [3.565, 3.373]}, "highest_climb_to_pass_the_defect_upwards_and_downwards_eV": {"r²SCAN+rVV10": [3.57, 3.561], "r²SCAN": [3.555, 3.536], "PBEsol": [3.431, 3.416], "LDA": [3.576, 3.577], "HSE06": [3.565, 3.545]}, "agreement": "The methods agree on the sign of the defect's binding energy to the wall, and span 12% of the largest value. The methods agree on the sign of the barrier of the step through the defect, as the mean of its two directions, less the clean wall's, and span 64% of the largest value. The methods agree on the sign of the highest climb to pass the defect, in the harder direction, less the clean wall's barrier, and span 15% of the largest value.", "as_the_wall_passes": {"states": ["defect deep in A", "wall 3.7 Å below the defect", "top of band 1", "wall 0.9 Å below the defect", "top of band 2", "wall 1.8 Å above the defect", "top of band 3", "wall 4.6 Å above the defect", "defect deep in B"], "energies_eV": {"r²SCAN+rVV10": [0.0, -0.035, 3.459, -0.101, 3.469, 0.094, 3.448, 0.017, 0.0], "r²SCAN": [0.0, -0.036, 3.441, -0.095, 3.46, 0.094, 3.427, 0.017, 0.0], "PBEsol": [0.0, -0.033, 3.325, -0.091, 3.34, 0.093, 3.314, 0.016, 0.0], "LDA": [0.0, -0.034, 3.473, -0.104, 3.472, 0.098, 3.469, 0.017, 0.0], "HSE06": [0.0, -0.035, 3.45, -0.095, 3.47, 0.097, 3.436, 0.017, 0.0]}}, "in_r²SCAN+rVV10": {"clean_wall_energy_mJ_per_m2": 343, "single_domain": {"lattice_Å": {"a": 3.177, "c": 5.174}, "change_of_polarisation_as_the_wall_passes_by_Berry_phases_µC_per_cm2": 268.4}, "deep_in_A": {"Mg in place of Ga": {"distances_to_the_nearest_counter_ions_Å": [2.03, 2.03, 2.03, 2.04, 3.2], "Bader_charge": 1.69}, "furthest_move_of_a_host_atom": "N, by 0.10 Å"}, "deep_in_B": {"Mg in place of Ga": {"distances_to_the_nearest_counter_ions_Å": [2.03, 2.03, 2.03, 2.04, 3.2], "Bader_charge": 1.69}, "furthest_move_of_a_host_atom": "N, by 0.10 Å"}, "at_the_lowest_of_the_wall's_places": {"Mg in place of Ga": {"distances_to_the_nearest_counter_ions_Å": [2.01, 2.01, 2.03, 2.09, 3.16], "Bader_charge": 1.69}, "furthest_move_of_a_host_atom": "N, by 0.10 Å"}}, "from_the_last_filled_level_to_the_first_empty_one_on_the_k-mesh_deep_in_A_deep_in_B_and_at_the_lowest_place_eV": {"about": "The charged sheet bends the bands across this cell, which can narrow these by 1 eV or more, and in a squat cell its images can widen them. So they're neither the crystal's gap nor a lone defect's level.", "r²SCAN+rVV10": [3.09, 3.09, 3.03], "HSE06": [3.92, 3.92, 3.86], "with_the_walls_and_no_defect": {"r²SCAN+rVV10": 3.28, "HSE06": 4.11}}, "structure_in_r²SCAN+rVV10": {"about": "The atoms within 3.9 Å of the defect at the lowest of the wall's places, in Å from it.", "atoms": ["Mg 0.000 0.000 0.000", "N -0.619 -1.659 0.947", "N -0.619 1.659 0.947", "N -0.022 0.000 -2.028", "N 2.093 0.000 -0.027", "Ga 1.920 0.000 -1.930", "Ga -2.520 -1.599 0.892", "Ga -2.520 1.600 0.892", "N -3.158 0.000 0.013", "Ga 0.049 -1.598 2.725", "Ga 0.049 1.599 2.725", "Ga 0.029 -3.168 0.022", "Ga 0.029 3.169 0.022", "Ga 2.636 1.574 0.865", "Ga 2.637 -1.574 0.865", "Ga -0.652 -1.581 -2.827", "Ga -0.652 1.581 -2.827", "N -0.584 0.000 3.654", "N -0.035 -3.176 -1.938", "N -0.035 3.176 -1.938", "N 2.004 1.590 2.728", "N 2.004 -1.590 2.728", "Ga -3.213 0.000 -1.928", "N 2.018 3.179 -0.002", "N 2.018 -3.179 -0.002"]}, "run_times": ["r²SCAN+rVV10 relaxation of the unit cell in our DFT code, with starts or steps proposed by the learned potential PET-MAD, and its Berry phases (4 atoms): 25 s on 8 vCPUs (AMD EPYC).", "r²SCAN+rVV10 relaxations and elastic bands of a clean wall in our DFT code, with starts or steps proposed by the learned potential PET-MAD (36 atoms): 317 s on 8 vCPUs (AMD EPYC).", "r²SCAN+rVV10 single points in our DFT code, with a search for lower electronic states (36 atoms): 57 s on 8 vCPUs (AMD EPYC).", "r²SCAN+rVV10 relaxations and elastic bands of the clean wall in the defect's cell, in our DFT code, with starts or steps proposed by the learned potential PET-MAD (216 atoms): 1,372 s on 32 vCPUs (AMD EPYC).", "r²SCAN+rVV10 relaxations of the defect with the wall at one place, in our DFT code, with starts or steps proposed by the learned potential PET-MAD, 6 runs (216 atoms): 126 to 143 s each on 16 vCPUs (AMD EPYC).", "r²SCAN+rVV10 relaxations in our DFT code, where the defect's forms at the wall's places differed, from each other's: 4 s on 16 vCPUs (AMD EPYC).", "r²SCAN+rVV10 elastic bands of one step of the wall, in our DFT code, with starts or steps proposed by the learned potential PET-MAD, 3 runs (216 atoms): 989 to 1,132 s each on 16 vCPUs (AMD EPYC).", "r²SCAN+rVV10 single points in our DFT code, with a search for lower electronic states, 2 runs (216 atoms): 288 to 564 s each on 16 vCPUs (AMD EPYC).", "r²SCAN relaxation of the unit cell in our DFT code, with starts or steps proposed by the learned potential PET-MAD, and its Berry phases (4 atoms): 25 s on 8 vCPUs (AMD EPYC).", "r²SCAN single points in our DFT code, with a search for lower electronic states, 2 runs (216 atoms): 179 to 399 s each on 16 vCPUs (AMD EPYC).", "PBEsol relaxation of the unit cell in our DFT code, with starts or steps proposed by the learned potential PET-MAD, and its Berry phases (4 atoms): 22 s on 8 vCPUs (AMD EPYC).", "PBEsol single points in our DFT code, with a search for lower electronic states, 2 runs (216 atoms): 154 to 308 s each on 16 vCPUs (AMD EPYC).", "LDA relaxation of the unit cell in our DFT code, with starts or steps proposed by the learned potential PET-MAD, and its Berry phases (4 atoms): 28 s on 8 vCPUs (AMD EPYC).", "LDA single points in our DFT code, with a search for lower electronic states, 2 runs (216 atoms): 149 to 301 s each on 16 vCPUs (AMD EPYC).", "HSE06 relaxation of the unit cell in our DFT code, with starts or steps proposed by the learned potential PET-MAD (4 atoms): 28 s on 8 vCPUs (AMD EPYC).", "HSE06 single points in our DFT code, with a search for lower electronic states, 2 runs (216 atoms): 109 to 213 s each on one H200."]}